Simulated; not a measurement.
{"material": "amorphous Fe₈₂B₁₂Ga₆", "nominal_atomic_percent": {"B": 12.0, "Fe": 82.0, "Ga": 6.0}, "how_its_cells_were_made": "The learned potential PET-OMat-S 1.0 cooled 4 melts of about 100 atoms (starting temperature 2500 to 2700 K) at 70 to 230 K/ps, with its pressure corrected to DFT's, to 45% of their starting temperature, and then to 300 K in a few ps. VASP, in r²SCAN at one k-point, with collinear spin from a ferromagnetic start, then relaxed each glass's atoms and volume at 0 K. So fast a quench leaves more disorder than a real glass has, and the composition may really crystallise or unmix.", "cell": "Number 2 of 4. One cell's values scatter about the glass's.", "atoms_in_the_cell": {"B": 12, "Fe": 82, "Ga": 6}, "structure": {"method": "A learned potential's quench, relaxed in r²SCAN by VASP.", "cubic_cell_side_angstrom": 10.424, "positions_angstrom": {"B": [[4.13, 5.51, 9.32], [3.11, 1.74, 9.23], [8.48, 10.36, 3.13], [1.09, 7.45, 1.01], [0.92, 7.87, 4.6], [7.15, 1.59, 5.19], [3.14, 5.44, 2.2], [8.21, 5.38, 4.79], [0.59, 6.8, 7.51], [1.93, 1.3, 6.24], [4.61, 1.6, 2.79], [4.5, 7.98, 2.99]], "Fe": [[0.45, 9.58, 0.27], [3.92, 10.06, 3.29], [7.81, 7.43, 5.34], [0.37, 3.69, 10.17], [4.07, 8.64, 8.13], [9.91, 0.74, 8.53], [3.85, 2.18, 0.75], [9.11, 3.15, 8.6], [6.34, 9.22, 9.42], [4.08, 6.13, 3.87], [2.16, 5.83, 0.12], [6.09, 8.6, 6.79], [8.43, 3.58, 0.55], [2.08, 10.41, 8.27], [2.08, 3.79, 1.41], [7.19, 7.45, 0.24], [5.77, 2.7, 6.41], [0.74, 4.78, 8.05], [10.15, 2.7, 6.49], [2.13, 4.14, 3.82], [2.16, 3.63, 6.3], [1.58, 1.5, 0.2], [8.79, 9.09, 9.72], [2.83, 3.79, 9.22], [8.4, 3.91, 3.13], [5.45, 6.39, 1.91], [2.4, 1.62, 2.6], [0.02, 2.88, 2.27], [6.15, 2.64, 3.83], [2.21, 8.25, 9.64], [8.01, 1.53, 7.02], [0.16, 8.8, 8.23], [3.57, 9.92, 6.11], [4.46, 4.59, 7.51], [5.61, 8.35, 4.54], [5.46, 8.92, 1.44], [3.68, 1.92, 7.27], [9.64, 6.64, 3.9], [6.44, 0.22, 3.26], [5.28, 2.68, 9.29], [5.75, 0.87, 1.04], [5.52, 0.45, 5.38], [9.51, 7.86, 1.54], [5.71, 6.64, 8.24], [0.06, 0.45, 2.46], [8.61, 5.47, 9.57], [6.29, 5.7, 5.99], [2.92, 8.12, 4.36], [9.95, 7.97, 6.12], [2.66, 6.35, 8.15], [9.74, 9.19, 4.13], [10.26, 5.32, 1.55], [1.43, 6.04, 5.64], [0.11, 6.86, 9.64], [3.49, 1.87, 4.77], [10.42, 0.16, 6.31], [8.18, 9.68, 7.51], [4.15, 0.05, 9.7], [6.22, 3.42, 1.44], [1.13, 8.71, 2.66], [0.96, 2.07, 4.49], [4.22, 3.67, 2.83], [6.35, 5.06, 3.75], [7.79, 9.96, 5.19], [4.34, 4.18, 5.22], [4.53, 7.36, 10.17], [1.29, 2.26, 8.19], [1.9, 8.31, 6.65], [2.75, 9.86, 1.08], [1.44, 6.36, 3.01], [4.25, 4.66, 0.66], [3.14, 7.53, 1.7], [7.36, 1.16, 9.64], [10.26, 4.37, 4.56], [6.26, 5.1, 10.07], [8.0, 1.75, 2.12], [7.93, 3.56, 5.62], [9.32, 5.47, 6.63], [1.71, 10.23, 4.54], [9.01, 1.65, 4.36], [7.57, 8.27, 2.99], [7.79, 9.9, 1.19]], "Ga": [[8.17, 7.32, 7.99], [9.57, 1.37, 0.35], [7.85, 5.8, 1.79], [5.7, 0.51, 7.79], [4.11, 6.92, 6.22], [7.04, 4.23, 7.91]]}}, "density": {"method": "The volume that VASP's r²SCAN gave after the learned potential's quench.", "known_error": "Against 31 measured amorphous metals it was 3% high on average, and its root-mean-square error in a change was 9%.", "g_per_cm3": 7.52}}